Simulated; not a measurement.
{"formula": "CrNi6Ir", "space_group": "I4/mmm", "property": "electric field gradients and quadrupole couplings", "method": {"name": "r²SCAN", "program": "our DFT code", "known_error": "These runs use our DFT code's usual PAW data, as the ground state did."}, "notes": ["The gradients are for atoms at rest. Vzz is the tensor's principal value of largest size. A coupling is the size of eQVzz/h, for the isotope's tabulated quadrupole moment Q (Stone, IAEA, INDC(NDS)-0833, 2021). A site's number counts its element's sites in the structure's order.", "Spin–orbit coupling is left out, which can move the gradients at and beside Ir. In our tests it moved some heavy elements' by next to nothing, and Bi's in Bi₂Se₃ by over half.", "The gradients are those of the magnetic state, whose order, uneven filling of the orbitals or slight distortion can give a site a gradient or an asymmetry that the structure's symmetry forbids. Where it makes a site's atoms differ, the largest is given. An NQR line leaves out the hyperfine field of that order, which would split it.", "The remaining notes are on the crystal's structure and ground state.", "r²SCAN puts the magnetic metals Cr, Fe and Co too low in energy beside many of their compounds, so one that has been made can seem unstable, most of all where that element is among its competing phases.", "r²SCAN can give a metal moments that are too large, or that the real one lacks, and can choose the wrong order."], "caution": "Some of these results are doubtful; see the notes after them.", "values": {"sites": {"Cr": {"Vzz_1e21_V_per_m2": 1.73, "asymmetry": 0.0, "isotope": "53Cr", "quadrupole_coupling_size_MHz": 6.29, "highest_NQR_line_MHz": 3.14}, "Ni1": {"Vzz_1e21_V_per_m2": -0.89, "asymmetry": 0.0, "isotope": "61Ni", "quadrupole_coupling_size_MHz": 3.49, "highest_NQR_line_MHz": 1.74}, "Ni2": {"Vzz_1e21_V_per_m2": -1.38, "asymmetry": 0.2, "isotope": "61Ni", "quadrupole_coupling_size_MHz": 5.4, "highest_NQR_line_MHz": 2.72}, "Ir": {"Vzz_1e21_V_per_m2": -11.8, "asymmetry": 0.0, "Vzz_axis": "along c", "isotope": "191Ir", "quadrupole_coupling_size_MHz": 233, "highest_NQR_line_MHz": 117}}}, "structure": {"cell": {"a": 3.582, "c": 14.082}, "sites": [["Cr", "2a", 0, 0, 0], ["Ni", "4e", 0, 0, 0.2496], ["Ni", "8g", 0, 0.5, 0.1303], ["Ir", "2b", 0, 0, 0.5]], "relaxed_in": "r²SCAN", "starting_structure": "a calculated one from the Alexandria database"}, "ground_state": {"method": "r²SCAN", "program": "our DFT code", "energy_above_hull_meV_per_atom": 57, "magnetic_order": "ferrimagnetic"}, "notes_on_the_results": {"notes": ["By Löwdin's projections in our DFT code, Ir's d orbitals hold 8.05 electrons, and dxy + dx²−y² − (dxz + dyz)/2 − dz² is −0.01, with z along the axis of Vzz. These counts move charge from anions to cations, so they compare only between sites with like neighbours, and to about 0.03 electron. A positive imbalance makes Vzz more positive, but uneven p orbitals, which aren't counted, often outweigh it.", "The gradient at Ir is less sure than the known error says.", "The gradient at Ni1 and Ni2 is less sure than the known error says. In our repeats of gradients over 0.3 × 10²¹ V/m² that passed our other checks, our DFT code's and VASP's sizes differed by over a quarter at 17 of 48 sites of Ni, against 4% of the sites of most other elements.", "At Cr, Ni1 and Ni2, a coarser mesh of k-points may change the gradient by up to a quarter, or by 0.04 × 10²¹ V/m² where it is small."]}, "run_times": {"this_property": ["Our DFT code, r²SCAN single point with electric field gradients (8 atoms, 4,096 k-points, spin-polarised): 69 s on 16 vCPUs (Intel Xeon).", "Our DFT code, r²SCAN single point with electric field gradients on a coarser k-mesh as a check (8 atoms, 1,944 k-points, spin-polarised): 5.9 min on 4 vCPUs (Intel Xeon).", "Our DFT code, r²SCAN single point (8 atoms, 1,125 k-points, spin-polarised): 3.0 min on 4 vCPUs (Intel Xeon).", "Together these used 54 vCPU-minutes."]}}